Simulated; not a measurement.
{"formula": "UPu5P6", "space_group": "C2/m", "property": "magnetic ground state among collinear orders", "method": {"name": "r²SCAN", "program": "dft", "known_error": "On compounds of Ce, Yb and the actinides in our tests, it told rightly whether a magnet has a net moment or is an antiferromagnet in 29 of 41, and gave moments to 30 of 43 that have no magnetic order."}, "notes": ["The moments are spins alone, and a site's is that within a sphere whose radius is about 0.4 of its atom's shortest bond.", "A label such as Pu1 counts that element's sites, in the structure's order.", "The values with spin–orbit coupling rest on a further run, with no atom moved and the spins started along c. All the others leave it out. A small change in an actinide's spin doesn't show that the coupling matters little.", "The polarisation is averaged over about 0.1 eV.", "A partly filled 5f shell has several states in r²SCAN, and a calculation can end in one that is up to 0.1 eV per atom above the lowest, with another gap and another ranking of the magnetic orders. In our tests, r²SCAN's volumes for metals with moments on uranium, plutonium or americium ran from 6% too small to 15% too large.", "The moments on uranium and plutonium are the spins alone, without the orbital moment, which opposes the spin and is usually as large or larger. The real moments on uranium and plutonium, and their order, may be quite different, and in many such metals they vanish. With five 5f electrons plutonium's real moment is about 1 μB at most, and with six it is zero, so a larger spin here doesn't mean a larger real moment.", "r²SCAN can give a metal moments that are too large, or that the real one lacks, and can choose the wrong order."], "caution": "Some of these results are doubtful; see the notes after them.", "structure": {"cell": {"a": 7.049, "b": 12.138, "c": 7.003, "beta": 109.18}, "sites": [["U", "2a", 0, 0, 0], ["Pu", "2d", 0, 0.5, 0.5], ["Pu", "4g", 0, 0.3324, 0], ["Pu", "4h", 0, 0.1677, 0.5], ["P", "4i", 0.2466, 0, 0.7537], ["P", "8j", 0.2492, 0.1647, 0.2493]], "relaxed_in": "r²SCAN", "starting_structure": "a calculated one from the Alexandria database"}, "values": {"magnetic_order": "ferromagnetic", "kind_of_order_is_decided_in_this_method": false, "net_moment_μB_per_formula_unit": 27.62, "magnetisation_T": 1.14, "site_moments_μB": {"U": 2.1, "Pu1": 4.68, "Pu2": 4.69, "Pu3": 4.72, "P1": -0.14, "P2": -0.15}, "spin_polarisation_at_fermi_level_percent": 79, "with_spin_orbit": {"sizes_of_spin_moments_μB": {"U": 1.92, "Pu": 4.47}, "net_spin_moment_μB_per_formula_unit": 26.38}, "without_it_on_the_same_k_points": {"sizes_of_spin_moments_μB": {"U": 2.14, "Pu": 4.7}, "net_spin_moment_μB_per_formula_unit": 27.78}, "list_of_orders": [{"order": "parallel spins", "energy_meV_per_magnetic_atom": -35}, {"order": "spins opposed in none of the Pu2–U pairs at 4.02 Å, none of the Pu1–Pu3 pairs at 4.02 Å, none of the Pu2–Pu2 pairs at 4.03 Å and half of the Pu2–Pu3 pairs at 4.03 Å", "energy_meV_per_magnetic_atom": -28}, {"order": "spins opposed in all of the Pu2–U pairs at 4.02 Å, none of the Pu1–Pu3 pairs at 4.02 Å, none of the Pu2–Pu2 pairs at 4.03 Å and half of the Pu2–Pu3 pairs at 4.03 Å", "energy_meV_per_magnetic_atom": -22}, {"order": "Pu opposed to U (spins opposed in all of the Pu2–U pairs at 4.02 Å, none of the Pu1–Pu3 pairs at 4.02 Å, none of the Pu2–Pu2 pairs at 4.03 Å and none of the Pu2–Pu3 pairs at 4.03 Å)", "energy_meV_per_magnetic_atom": 0}]}, "ground_state": {"method": "r²SCAN", "program": "dft", "energy_above_hull_meV_per_atom": 0}, "notes_on_the_results": {"notes": ["By their coarse meshes of k-points, the list's energies can be several meV off.", "The magnetic order is undecided, since the states that were compared may fill their orbitals differently. The values are for the one that ends lowest.", "This is the lowest state, but for one that is told of below, found from 42 collinear starts. The list's distances and energies, per U or Pu atom, are from rougher runs with fewer k-points, on the structure relaxed from parallel spins. With the two compared states relaxed and with the full k-points, the best other state (spins opposed in none of the Pu2–U pairs at 4.02 Å, all of Pu1–Pu3 at 4.02 Å, none of Pu2–Pu2 at 4.03 Å and half of Pu2–Pu3 at 4.03 Å) lies 48 meV per U or Pu atom higher. The list leaves out further states, from −7.6 up.", "The rougher runs and the final ones disagree by far more than their k-points explain, so they probably reached different fillings of the orbitals. So the differences from parallel spins in the list aren't couplings of the spins, and the order is in doubt.", "An earlier run with moments ended about 15 meV per atom below the ground state that is given, in a state of the electrons that the final runs didn't find again. So the crystal's energy is probably too high by about that, and the differences between its magnetic orders are in doubt.", "DFT can miss strong correlation in the 5f bands of uranium and plutonium, so the real states at the Fermi level may be quite different.", "Spin–orbit coupling takes the ground state's density of states at the Fermi level from 0.56 to 0.97 per eV per atom. So large a change may come from a sharp peak, and is then unreliable."]}}